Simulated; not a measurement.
{"formula": "AgSiF6", "space_group": "P-1", "property": "lattice thermal conductivity", "of": {"temperature_K": 600}, "method": {"name": "the phonons' Boltzmann equation with three-phonon, four-phonon and isotope scattering but none by spins, and wave-like tunnelling between branches, on forces from r²SCAN", "program": "The DFT code, phono3py 4.13 and FourPhonon 1.3, with our own scripts for the force constants", "known_error": "In our test of r²SCAN near 300 K on 7 crystals with such strongly damped phonons, it was typically a factor of 1.4 from the measured value, and mostly too low. None of those was a metal or a magnet, or held hydrogen."}, "notes": ["The crystal is taken as perfectly ordered, and any mixing of its elements on one kind of site, as in a solid solution, would usually lower the conductivity, and greatly if their masses differ widely.", "The conductivity is a mean over directions, for the perfect lattice as it is at 0 K, whether or not that survives to this temperature.", "The force constants were fitted to the forces in 178 randomly displaced supercells, with Born charges found by perturbation theory with PBEsol+U, on the crystal as relaxed in that, with a U of 5 eV on Ag.", "The forces are those of the ferromagnetic state that was calculated, at 0 K. Heat that the spins carry is left out, and so is their scattering of phonons. That scattering would lower the lattice's part, above all where the spins are disordered. In our test at 300 K, MnF₂, MnO and MnTe, and NiO and Fe₂O₃ with a U, came out at 0.7 to 1.4 times their measured conductivities, but Cr₂O₃ at 3.4 times.", "The strongest bonds set the cubic forces' share, which says little of a loosely held atom.", "The carriers' medians are weighted by the heat that each mode carries, and that of the free path needn't be the product of the other two. These medians follow whichever modes still carry the heat, so more scattering can raise them.", "The carriers' speed along a direction is only its part that way, and the figures that name no direction are of the mean.", "Branches are counted from the lowest at each wavevector.", "The phonons' mesh has 1,331 wavevectors, and a listed mode's share of the heat is that of all its equivalent wavevectors together. The modes nearest Γ also stand for the longer waves that the mesh misses, so their shares, and those of the lowest frequencies, depend on the mesh. The four-phonon rates are sampled at random, so the lifetime and share of a mode that is scattered mostly that way can be far off.", "Tunnelling between branches is in the conductivity, and is left out of the shares of the heat and of the medians.", "An element's sites are numbered in the order in which the structure lists them.", "The heat capacity and the diffusivity too are the vibrations' alone.", "Wavevectors q are in the reciprocal axes of the conventional cell.", "The remaining notes are on the crystal's structure and ground state.", "r²SCAN can choose the wrong magnetic order, or give one to a crystal that really has none."], "caution": "Some of these results are doubtful; see the notes after them.", "values": {"conductivity_W_per_m_K": 1.8, "conductivity_by_axis_W_per_m_K": {"a": 1.9, "b": 1.4, "c": 2.2}, "principal_conductivities_W_per_m_K": [1.1, 1.9, 2.2], "isotopically_pure_conductivity_W_per_m_K": 1.8, "conductivity_in_100_nm_grains_W_per_m_K": 1.6, "conductivity_by_axis_within_one_100_nm_grain_W_per_m_K": {"a": 1.8, "b": 1.3, "c": 2.0}, "frequency_below_which_heat_is_carried_in_100_nm_grains_cm-1": {"50%": 58, "90%": 487}, "percent_of_heat_by_the_lowest_three_branches_in_100_nm_grains": 70, "lattice_thermal_diffusivity_mm2_per_s": 0.55, "isochoric_heat_capacity_MJ_per_m3_K": 3.18, "heat_carriers": {"median_free_path_nm": 4.5, "median_speed_km_per_s": 2.6, "median_lifetime_ps": 1.8, "percent_of_heat_capacity_that_carries_half_the_heat": 1.7}, "heat_carriers_along_the_best_direction": {"median_speed_km_per_s": 2.2, "median_lifetime_ps": 1.7, "percent_of_heat_capacity_that_carries_half_the_heat": 1.0}, "heat_carriers_along_the_worst_direction": {"median_speed_km_per_s": 2.0, "median_lifetime_ps": 1.9, "percent_of_heat_capacity_that_carries_half_the_heat": 0.48}, "frequency_below_which_heat_is_carried_cm-1": {"50%": 53, "90%": 468}, "percent_of_heat_by_frequency_cm-1": {"0 to 100": 74, "100 to 200": 8, "200 to 300": 3, "300 to 400": 2, "400 to 500": 4, "500 to 600": 1, "600 to 700": 4, "over 700": 3}, "percent_of_heat_by_branch": {"1": 30, "2": 25, "3": 18, "4": 2, "5": 1, "6": 3, "7 to 24": 22}, "modes_that_carry_the_most_heat": [{"branch": 3, "at": "q = (0, 0, 1/11)", "equivalent_wavevectors": 2, "frequency_cm-1": 29, "speed_km_per_s": 4.4, "lifetime_ps": 15, "percent_of_heat": 2.5}, {"branch": 1, "at": "q = (0, 1/11, −1/11)", "equivalent_wavevectors": 2, "frequency_cm-1": 19, "speed_km_per_s": 4.2, "lifetime_ps": 12, "percent_of_heat": 1.8}, {"branch": 3, "at": "q = (0, 1/11, −1/11)", "equivalent_wavevectors": 2, "frequency_cm-1": 29, "speed_km_per_s": 4.8, "lifetime_ps": 6.4, "percent_of_heat": 1.3}, {"branch": 3, "at": "q = (1/11, 0, 0)", "equivalent_wavevectors": 2, "frequency_cm-1": 28, "speed_km_per_s": 4.5, "lifetime_ps": 6.3, "percent_of_heat": 1.2}, {"branch": 3, "at": "q = (1/11, −1/11, 0)", "equivalent_wavevectors": 2, "frequency_cm-1": 27, "speed_km_per_s": 3.9, "lifetime_ps": 8.2, "percent_of_heat": 1.1}, {"branch": 1, "at": "q = (1/11, 0, −1/11)", "equivalent_wavevectors": 2, "frequency_cm-1": 15, "speed_km_per_s": 2.8, "lifetime_ps": 17, "percent_of_heat": 1.1}, {"branch": 2, "at": "q = (1/11, 0, 0)", "equivalent_wavevectors": 2, "frequency_cm-1": 23, "speed_km_per_s": 3.9, "lifetime_ps": 7.9, "percent_of_heat": 1.1}, {"branch": 1, "at": "q = (1/11, 0, 0)", "equivalent_wavevectors": 2, "frequency_cm-1": 12, "speed_km_per_s": 3.6, "lifetime_ps": 9.5, "percent_of_heat": 1.1}], "heat_capacity_weighted_anharmonic_linewidth_percent_of_frequency": 7.8, "that_linewidth_without_four_phonon_scattering_percent": 4.6, "cubic_forces_at_classical_thermal_displacements_percent_of_harmonic": 22, "four_phonon_percent_of_heat_carrying_phonons_scattering": 35, "tunnelling_percent_of_conductivity": 25}, "structure": {"cell": {"a": 4.832, "b": 4.94, "c": 5.177, "alpha": 114.98, "beta": 90.67, "gamma": 117.09}, "sites": [["Ag", "1a", 0, 0, 0], ["Si", "1f", 0.5, 0, 0.5], ["F", "2i", 0.1666, 0.6238, 0.3022], ["F", "2i", 0.2906, 0.1523, 0.7279], ["F", "2i", 0.4299, 0.1549, 0.2808]], "relaxed_in": "r²SCAN", "starting_structure": "a guess, made by putting other elements into another crystal's structure, and relaxing or resizing it with learned potentials"}, "ground_state": {"method": "r²SCAN", "program": "dft", "energy_above_hull_meV_per_atom": 4, "magnetic_order": "ferromagnetic", "kind_of_order_is_decided_in_this_method": false}, "notes_on_the_results": {"notes": ["The direction of the lowest principal value lies 6° from the normal to a and c.", "The conductivity would be 52% higher without four-phonon scattering, and unchanged in the relaxation-time approximation.", "Our own correction for the longest sound waves, which phono3py's mesh samples poorly, gives 8% of the conductivity.", "The grains' walls are taken to scatter every phonon. The conductivity in grains includes 0.44 W/(m K) of tunnelling, which was calculated again with the walls' scattering added to the modes' widths. The values by axis within one grain include tunnelling.", "Tunnelling isn't calculated again for the mean values without four-phonon scattering and with one isotope of each element, but is held at 0.44 W/(m K).", "By the fitted force constants, the lowest optical mode at Γ is 102 cm⁻¹, with 100% of its kinetic energy on F (53% on F2 and 33% on F1); and the lowest mode of the waves that double the cell, at q = (0, 1/2, 0), is 31 cm⁻¹, moving the atoms mostly along a, with 46% of its kinetic energy on Ag, 43% on F (15% on F2 and 15% on F3) and 11% on Si. Under 40 cm⁻¹ the fit can be off by tens of cm⁻¹, and can hide a weak instability. A mode can be low because its atoms are heavy, so these shares needn't show which atom is held most loosely.", "At 600 K its phonons are strongly damped. Heat then also shifts their frequencies, which is left out, and can change the value by a third or more.", "A separate calculation of its harmonic spectrum, by frozen waves, found no imaginary mode at its own wavevectors.", "The remaining notes are on the crystal's structure and ground state.", "The magnetic order is undecided, since the lowest states are too close to rank with confidence.", "The gap depends on the order: in r²SCAN and on the same k-points, another state, with opposed spins and no net moment, has a gap that is 0.10 eV wider.", "Without a U, the gap in r²SCAN of a compound with moments on an open d shell can be several times too narrow."]}, "run_times": {"this_property": ["Drawing of randomly displaced supercells: 2 s on 4 vCPUs (AMD EPYC).", "r²SCAN single point, 176 runs (spin-polarised): from 7 s (24 atoms, 24 k-points) to 49 s (40 atoms, 16 k-points) on 16 vCPUs, summing to 54 min.", "r²SCAN single point, 6 runs (24 atoms, 18 k-points, spin-polarised): 20 to 32 s each on 4 vCPUs (Intel Xeon), summing to 2.7 min.", "PBEsol+U single point, 4 runs (8 atoms, spin-polarised): from 9 s (48 k-points, light settings) to 17 s (100 k-points) on 4 vCPUs (Intel Xeon), summing to 50 s.", "PBEsol+U search for the lowest filling of the orbitals, 2 runs (8 atoms, 3×3×3 k-mesh, spin-polarised, light settings): 7 s each on 4 vCPUs (Intel Xeon).", "PBEsol+U relaxation, 2 runs (8 atoms, spin-polarised): 10 s (100 k-points, 9 steps) and 17 s (392 k-points, 2 steps) on 16 vCPUs (Intel Xeon).", "PBEsol+U single point with band energies, 2 runs (8 atoms, 392 k-points, spin-polarised): 9 s (bands at 46 k-points) and 17 s (bands at 325 k-points) on 16 vCPUs.", "PBEsol+U DFPT permittivity and Born charges with their ground state (8 atoms, 180 k-points, further k-points of its own for the field's response, spin-polarised): 53 s on 16 vCPUs (Intel Xeon).", "phono3py and FourPhonon, phonon Boltzmann transport with three-phonon scattering and randomly sampled four-phonon processes, after a fit of force constants to given forces (8 atoms, 1,331 three-phonon q-points): 9.0 min on 16 vCPUs (AMD EPYC).", "Together these used 17 vCPU-hours."]}}